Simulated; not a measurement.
{"formula": "Ni5Zn2GaB2", "space_group": "P4/mbm", "property": "orbital make-up of the electronic states", "method": {"name": "r²SCAN, with Löwdin's projections of the states", "program": "our DFT code", "known_error": "In our tests on 61 crystals, our DFT code and VASP agreed within 0.05 eV on a centre and 1 point on a share nine times in ten, but another choice of orbitals often changes a share by 10 to 60% of itself, and typically moves a centre by 0.1 eV, or by 0.3 for an early metal's d and 0.7 for a metal's p."}, "notes": ["Our DFT code projects the states on free atoms' orbitals, made orthogonal by Löwdin's method, and our own script averages over energy, so counts and shares are approximate.", "A shell's centre is the mean energy of the middle 80% of its filled states, over all its element's atoms, and its marks are the means around their 10% and 90% points. Its count includes its share of the bonds, so a formally empty shell has one too.", "In our tests against measurement (in arXiv:1505.05245 and arXiv:2007.11150), r²SCAN put the d states of Zn and Cd 1.6 to 3.2 eV too high.", "Energies are from the Fermi level, and states are counted down to −12 eV, or −17 for Zn 3d, Ga 4s, Ga 4p and B 2p. A shell may have gaps between its marks, so its centre is a mean and needn't be a level. Weight in a distant band can pull a mark far out, and the centre too.", "Densities of states are of both spins, and are converged to about 5%, except beside narrow peaks and in dips. Those at the Fermi level are averaged over about 0.1 eV, so beside a steep edge they take in its tail.", "The rest of the states lies in shells that aren't named, such as most elements' outer s, or in no orbital, as between the atoms. Most metals' empty p shells aren't projected on, so their neighbours' counts and shares take in part of that weight."], "values": {"filled_shells": {"Ni 3d": {"electrons_per_atom": 8.9, "centre_eV": -2.49, "lower_mark_eV": -4.7, "upper_mark_eV": -1.2}, "Zn 3d": {"electrons_per_atom": 10.0, "centre_eV": -7.68, "lower_mark_eV": -8.1, "upper_mark_eV": -6.9}, "Ga 4s": {"electrons_per_atom": 1.2, "centre_eV": -7.79, "lower_mark_eV": -10.4, "upper_mark_eV": -4.4}, "Ga 4p": {"electrons_per_atom": 2.8, "centre_eV": -4.29, "lower_mark_eV": -8.6, "upper_mark_eV": -1.0}, "B 2p": {"electrons_per_atom": 2.9, "centre_eV": -5.07, "lower_mark_eV": -8.3, "upper_mark_eV": -1.7}}, "states_at_the_fermi_level_per_eV_per_atom": 0.4, "mean_states_per_eV_per_atom_in_ranges_from_the_fermi_level": {"−1.5 to 0 eV": 0.54, "−0.3 to 0 eV": 0.48, "0 to 0.3 eV": 0.38, "0 to 1.5 eV": 0.29}, "shares_at_the_fermi_level_percent": {"Ni 3d": 62, "B 2p": 13, "Ga 4p": 6, "Ga 4s": 1, "the rest": 18}, "states_at_the_fermi_level_per_eV_per_atom_of_its_element": {"Ni 3d": 0.49, "Zn 3d": 0.008, "Ga 4s": 0.038, "Ga 4p": 0.24, "B 2p": 0.26}}, "structure": {"cell": {"a": 8.628, "c": 2.8}, "sites": [["Ni", "2c", 0, 0.5, 0.5], ["Ni", "8j", 0.0679, 0.2209, 0.5], ["Zn", "4g", 0.1781, 0.6781, 0], ["Ga", "2a", 0, 0, 0], ["B", "4g", 0.3766, 0.8766, 0]], "relaxed_in": "r²SCAN", "starting_structure": "a calculated one from the Alexandria database"}, "ground_state": {"method": "r²SCAN", "program": "our DFT code", "energy_above_hull_meV_per_atom": 50, "magnetic_order": "none"}, "notes_on_the_results": {"notes": ["Within 1.5 eV of the Fermi level the density of states, per eV and atom and averaged over about 0.1 eV, is highest (1.90) at the lower end of that range. Within 1.5 eV of the Fermi level it is lowest (0.17) at the upper end of that range."]}, "run_times": {"this_property": ["Our DFT code, r²SCAN single point with density of states (20 atoms, 208 k-points, 1,472-point k-mesh for the density of states): 61 s on 16 vCPUs (Intel Xeon)."]}}